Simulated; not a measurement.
{"formula": "C24H30CdN4O10S2", "space_group": "C2", "property": "refractive index and optical absorption", "method": {"name": "r²SCAN+rVV10 by independent particles, moved to HSE06's gap, without excitons, local fields, phonons or spin–orbit coupling", "program": "dft", "known_error": "In our tests on 54 crystals with direct gaps over 1.2 eV, it missed the refractive index measured below the gap by 3% on average, while Abbe numbers were about a quarter too high, and absorption near the edge was often only half the measured."}, "notes": ["Local fields would lower the index and the absorption most for light polarised perpendicular to its layers. In our tests on four layered semiconductors, that index less the one within the layers was 0.2 to 0.6 too high, so a large birefringence may be half the real one, and a small one many times too small or of the wrong sign.", "Coordinates of k are in the reciprocal axes of the conventional cell.", "The remaining notes are on the crystal's structure and ground state.", "The gap in r²SCAN+rVV10 is typically 20 to 30% too narrow, by our tests."], "values": {"refractive_index_at_long_wavelengths": 1.7, "electronic_permittivity": 2.89, "refractive_index_at_589_nm": 1.73, "refractive_index_at_589_nm_by_polarisation": {"at 47° from c": 1.61, "along b": 1.77, "at 15° from a": 1.8}, "birefringence_at_long_wavelengths": 0.166, "birefringence_at_589_nm": 0.188, "abbe_number": 32, "onset_of_direct_absorption_at_1_per_μm_eV": 5.15, "onset_above_band_gap_eV": 0.01, "onset_of_direct_absorption_at_10_per_μm_eV": 5.16, "direct_absorption_at_589_nm_per_μm": 0, "efficiency_of_an_ideal_solar_cell_0.5_μm_thick_by_direct_absorption_percent": 0.0}, "structure": {"cell": {"a": 17.887, "b": 5.261, "c": 16.638, "beta": 122.02}, "sites": [["N", "4c", 0.0606, -0.0006, 0.8832], ["N", "4c", 0.2417, 0.6975, 0.8051], ["H", "4c", -0.0229, 0.8817, 0.5741], ["H", "4c", 0.0209, 0.9647, 0.9088], ["H", "4c", -0.0128, 0.2012, 0.3952], ["H", "4c", 0.0493, 0.4668, 0.3271], ["H", "4c", 0.0759, 0.8528, 0.8556], ["H", "4c", 0.079, 1.1264, 0.5078], ["H", "4c", 0.0957, 0.4555, 0.7786], ["H", "4c", 0.1182, 0.1306, 0.7772], ["H", "4c", 0.1527, 0.5302, 0.2733], ["H", "4c", 0.1778, 0.7671, 0.4598], ["H", "4c", 0.2163, 0.333, 0.5912], ["H", "4c", 0.2346, 0.487, 0.9434], ["H", "4c", 0.2077, 0.3231, 0.1562], ["H", "4c", 0.2415, 0.669, 0.0702], ["H", "4c", 0.2643, 0.8143, 0.2289], ["Cd", "2a", 0, 0.4132, 0], ["C", "4c", 0.045, 0.0786, 0.4324], ["C", "4c", 0.0787, 0.2388, 0.874], ["C", "4c", 0.0996, 0.3253, 0.3437], ["C", "4c", 0.1057, 0.112, 0.397], ["C", "4c", 0.1261, 0.2888, 0.8236], ["C", "4c", 0.1368, 0.8783, 0.113], ["C", "4c", 0.158, 0.3632, 0.3141], ["C", "4c", 0.172, 0.9344, 0.4189], ["C", "4c", 0.2244, 0.3419, 0.8914], ["C", "4c", 0.2247, 0.1861, 0.339], ["C", "4c", 0.2353, 0.9325, 0.1653], ["C", "4c", 0.2317, 0.9694, 0.3905], ["O", "4c", 0.059, 0.4219, 0.9075], ["O", "4c", 0.0828, 0.0572, 0.0883], ["O", "4c", 0.1179, 0.6441, 0.1009], ["O", "4c", 0.1245, 0.5744, 0.6413], ["O", "4c", 0.179, 1.0201, 0.6787], ["S", "4c", 0.1962, 0.7509, 0.6906]], "relaxed_in": "r²SCAN+rVV10", "starting_structure": "a measured one from the Crystallography Open Database"}, "ground_state": {"method": "r²SCAN+rVV10", "program": "dft", "energy_above_hull_meV_per_atom": 188, "magnetic_order": "none"}, "notes_on_the_results": {"notes": ["Every transition is moved up by 0.85 eV, which makes the least direct gap 5.15 eV, as in HSE06. That is also its band gap, to within 0.02 eV.", "The transition across r²SCAN+rVV10's least direct gap, at the zone-boundary point k = (0.5, 0.5, 0), is allowed: its Kane energy 2|p|²/m is 1.10 eV, as a mean over polarisations. That is summed over the 2 transitions within about 0.03 eV of the lowest. Another strong transition lies only 0.08 eV higher, and isn't counted.", "Some polarisation reaches 1 per μm at 5.15 eV, and at 5.33 eV all of them do, a spread of 0.18 eV. The first polarisation lies at 14° from a and the last at 48° from c, 88° apart.", "Up to 12 eV, the mean ε₂, smoothed by 0.1 eV, has peaks of 3.0 at 5.5 eV, 2.7 at 6.1 eV and 1.3 at 7.1 eV.", "The onsets share the error of HSE06's gap. In our tests on crystals other than halides to which it gave 4 to 6 eV, HSE06 missed 14 measured band gaps by 0.4 eV on average, nearly always too narrow, and 28 edges of absorption by as much, either way."]}, "run_times": {"this_property": ["HSE06 single point with band energies (71 atoms, 15 k-points, bands at 6 k-points): 56 s on 32 vCPUs (AMD EPYC).", "r²SCAN+rVV10 single point with independent-particle optics (71 atoms, 36 k-points, 284 bands, k·p interpolation between the k-points): 97 s on 16 vCPUs (AMD EPYC).", "r²SCAN+rVV10 single point with independent-particle optics (71 atoms, 36 k-points, 1 k-point for the optics, 105 empty bands): 63 s on 16 vCPUs (AMD EPYC).", "Together these used 73 vCPU-minutes."]}}